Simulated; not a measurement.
{"formula": "Ca2Ge", "space_group": "Pnma", "property": "relaxed structure and ground state", "method": {"name": "optB88-vdW", "program": "VASP 6.6.1", "in_general": "The crystal is relaxed with density functional theory in VASP, a plane-wave PAW code, using optB88-vdW, a nonlocal van der Waals functional, with spin. DFT starts from a learned potential's guess (PET-MAD or PET-OMat) where that lies near the starting structure, and from the starting structure too where the guess goes far. A few collinear magnetic orders are tried wherever a moment survives, and the relaxation keeps the starting symmetry unless such an order lowers it. All this is at 0 K, for perfectly ordered crystals, without zero-point energy, spin–orbit coupling or a Hubbard U. VASP gives the energies, forces and stresses, and our own optimiser moves the atoms and the cell, with the stress corrected for the finite cutoff.", "caveats": ["This is the usual orthorhombic Ca₂Ge. A hexagonal structure has also been reported, whose bonds are implausible."]}, "structure": {"cell": {"a": 7.576, "b": 4.817, "c": 8.97}, "sites": [["Ca", "4c", 0.0193, 0.25, 0.1787], ["Ca", "4c", 0.1542, 0.25, 0.5752], ["Ge", "4c", 0.2527, 0.25, 0.8962]], "relaxed_in": "optB88-vdW", "starting_structure": "a calculated one from the Materials Project", "before_relaxation": {"space_group": "Pnma", "cell": {"a": 7.649, "b": 4.851, "c": 9.014}, "sites": [["Ca", "4c", 0.0182, 0.25, 0.1783], ["Ca", "4c", 0.1544, 0.25, 0.5762], ["Ge", "4c", 0.2535, 0.25, 0.8978]]}}, "values": {"volume_Å3_per_atom": 27.28, "density_g_per_cm3": 3.1, "formation_energy_eV_per_atom": -0.722, "band_gap_eV": 0.36, "least_direct_gap_eV": 0.36, "magnetic_order": "none"}, "notes_on_the_results": {"notes": ["Relaxed Ca₂Ge: space group Pnma, 12 atoms in the primitive cell, 27.28 Å³ per atom, 3.10 g/cm³", "Neighbours: Ca1 has 5 Ge (1 at 3.09, 2 at 3.24 and 2 at 3.55 Å) and 10 Ca at 3.52 to 4.02 Å. Ca2 has 4 Ge (1 at 2.97, 2 at 2.98 and 1 at 3.05 Å) and 8 Ca at 3.52 to 3.70 Å. Ge has 9 Ca at 2.97 to 3.55 Å.", "Formation energy: −0.722 eV per atom, from fcc Ca (space group Fm-3m) and Ge (space group Fd-3m).", "Magnetism: no moments survive from a start with parallel spins.", "Band gap (optB88-vdW): 0.36 eV, direct, at Γ."]}, "run_times": {"this_calculation": ["VASP, optB88-vdW single point, 2 runs (12 atoms): 78 s (16 k-points, spin-polarised, light settings) and 89 s (60 k-points) on 16 vCPUs.", "The learned potential PET-OMat, finite-difference Hessian to precondition DFT's relaxation (12 atoms): 8 s on 4 vCPUs (Intel Xeon).", "VASP, optB88-vdW relaxation (12 atoms, 45 k-points, 4 steps): 4.0 min on 16 vCPUs (AMD EPYC).", "VASP, optB88-vdW single point with band energies (12 atoms, 60 k-points, bands at 91 k-points): 5.0 min on 16 vCPUs (Intel Xeon).", "Together these used 3.2 vCPU-hours."]}}